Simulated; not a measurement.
{"step": "Ti(CH3CH(CH3)O)(CH3C(CH3)O)* → Ti(CH3CH(CH3)O)* + CH3C(CH3)O*", "face": "γ-TiAl(110)", "about": "Part of a network of reactions for the thermal atomic layer deposition of TiAl on itself. The slab was cut from the crystal at rev-vdW-DF2's lattice (a = 2.808, c = 4.064 Å), and is 8.4 Å thick, with its lowest 57% of atoms held and Al outermost. Its indices are those of the usual four-atom cell, whose a is √2 times that one. In rev-vdW-DF2 it had the lowest surface energy, by only 1 to 3%, of 8 endings of 5 low-index faces that aren't polar, each in its smallest cell, at chemical potentials midway between those of the film's equilibria with its two neighbouring solids. In rev-vdW-DF2's tests of this slab with Cl, CO and an adatom, a finer k-mesh than the energies' moved an energy of adsorption by up to 0.02 eV (1.3%), a wider cell (where the site was the same) by 0.02 eV (1.4%), and more held layers by 0.09 eV (6.0%), where the percentages are of those energies' mean size. The film is taken to be this form of the crystal, though it may grow in another, or be amorphous. The clean slab has no moment in rev-vdW-DF2, but r²SCAN+rVV10 has a magnetic state that is 5 meV an atom lower, which isn't used.", "method": "Plane-wave PAW DFT in our DFT code. rev-vdW-DF2 made the structures and vibrations, from starts that learned potentials proposed, and r²SCAN+rVV10, optB88-vdW and RPBE are single points on those structures. optB88-vdW is close kin to rev-vdW-DF2, so their agreement shows little, and RPBE has no dispersion, so it binds large fragments too weakly. A star marks what is adsorbed. Each fragment is alone in its cell on a clean face, where a film that grows is crowded and rough. Energies are electronic, with no zero-point energy unless they say so. The slab is Al48Ti36, with its lowest 48 atoms held, in a cell of 1.37 nm² by 27.5 Å, with a dipole correction. Its k-mesh is 2×2 shifted for structures and 3×3 for energies, which are extrapolated from a Gaussian smearing of 0.2 eV. Each energy had a search for lower electronic states. rev-vdW-DF2's also tested for a magnet, and the other methods have spin only where it found one. Wavenumbers are with the slab held still, so by the reduced mass the stretch of a bond to one of its atoms is too low, by up to about half where that atom is much the lighter. Reactants and products are each at their lowest found, and apart, from runs that aren't among those timed here. Atoms count as bonded within 1.22 times the sum of their covalent radii plus 0.1 Å, and hollows of different stacking aren't told apart.", "search": "The learned potential PET-MAD began 18 scans and 40 guesses with the bonds half made, and refined the lowest, which it also tried at 24 other places. Another learned potential climbed from 32 copies of the lowest tops. DFT tried 3 of the lowest paths, and a lower one may exist. Moves between sites and conformers are taken to be faster than the step. One calculator jumped between all these structures, which is the likely cause of any warning on its trajectory's energy.", "known_errors": ["Against 15 barriers of small molecules on Ru, Rh, Ir and NiAl, derived from measurements (three are those of functionals that match molecular beams, one of them RPBE), the mean absolute error was 0.41 eV (46% of the mean size) in rev-vdW-DF2, 0.50 (55%) in r²SCAN+rVV10, 0.35 (39%) in optB88-vdW and 0.16 (18%) in RPBE. On average rev-vdW-DF2 put the 7 from the gas 0.56 eV (77%) too low, the 5 splittings on the surface 0.29 eV (31%) too low and the 3 recombinations 0.28 eV (22%) too high. In rev-vdW-DF2, 29 differences between them of over 0.2 eV (0.87 on average) were 58% off, and 86% had the right sign. So rev-vdW-DF2 missed our pass mark (0.2 eV and 25%, with differences under 50% off and 85% right in sign). RPBE met it. Trends between faces are barely tested. No measured case had a halogen, a precursor or a large ligand, or was on Mo or a silicide.", "In all 26 whole reactions that were checked against tabulated enthalpies (of metal halides, carbonyls and RuO₄), all four methods put the way from the gaseous precursor to the film too far uphill, by a mean 1.6 to 1.9 eV a molecule (47% to 57% of the mean size). Their spread doesn't show this error, and how it's shared among the steps is unknown.", "A random 162 steps were searched again on PET-MAD alone, about three times as hard and from another seed. In rev-vdW-DF2 its top was over 0.1 eV lower (about 14% of a typical barrier) in 24, and that much higher in 11. Only 10 of the lower ones were converged saddles that lead to the products, and those were at most 0.5 eV lower.", "As a test of the program alone, VASP made r²SCAN+rVV10 single points on the same structures for 1099 steps of smaller fragments without spin. Its barriers differed from our DFT code's by a mean 0.004 eV (0.6% of their mean size), and by at most 0.03."], "outcome": "The top is a saddle that was converged on DFT's forces, with a negative curvature along its mode. DFT relaxations from its two sides gave the structures before and after it. Those could stop at 0.05 eV/Å, so either may be a shelf and no true minimum.", "top_above_the_reactants_eV": {"rev-vdW-DF2": 1.6, "r²SCAN+rVV10": 1.83, "optB88-vdW": 1.55, "RPBE": 1.78, "range": "0.28 eV, 17% of their mean size (0.28 eV without RPBE)"}, "reaction_energy_eV": {"rev-vdW-DF2": 0.66, "r²SCAN+rVV10": 0.84, "optB88-vdW": 0.59, "RPBE": 0.86, "range": "0.27 eV, 37% of their mean size (0.25 eV without RPBE)", "signs": "agree"}, "rates": {"about": "By transition-state theory, at kT/h over the highest in free energy of the top and the two sides, with no tunnelling, diffusion or count of equivalent paths. Where two fragments meet, a constant is per site, and is to be multiplied by both coverages. The adsorbate's atoms vibrate harmonically on a rigid slab, with imaginary modes and those under 50 cm⁻¹ raised to that, which understates the entropy of what is loosely bound.", "°C": [200, 300, 400], "forward": {"rev-vdW-DF2_zero_point_change_to_the_top_eV": -0.06, "rev-vdW-DF2_prefactor_over_the_top_at_300_°C_per_s": "3.7e+12", "log10_rate_constant_per_s": {"rev-vdW-DF2": [-3.9, -1.0, 1.1], "r²SCAN+rVV10": [-6.4, -3.0, -0.7], "optB88-vdW": [-3.3, -0.5, 1.4], "RPBE": [-5.9, -2.6, -0.3], "range": [3.1, 2.5, 2.1], "range_without_RPBE": [3.1, 2.5, 2.1]}}, "backward": {"rev-vdW-DF2_zero_point_change_to_the_top_eV": -0.03, "rev-vdW-DF2_prefactor_over_the_top_at_300_°C_per_s": "3.6e+12", "log10_rate_constant_per_s": {"rev-vdW-DF2": [2.8, 4.5, 5.7], "r²SCAN+rVV10": [2.2, 4.0, 5.3], "optB88-vdW": [2.7, 4.4, 5.6], "RPBE": [3.0, 4.7, 5.8], "range": [0.8, 0.7, 0.5], "range_without_RPBE": [0.6, 0.5, 0.4]}}}, "in_rev-vdW-DF2": {"apart": {"Ti(CH3CH(CH3)O)(CH3C(CH3)O)*": "Ti to 4 Al and 1 Ti; O to 1 Al (×2); C to 1 Al", "Ti(CH3CH(CH3)O)*": "Ti to 4 Al and 1 Ti; O to 1 Al", "CH3C(CH3)O*": "C to 1 Al; O to 1 Al and 2 Ti"}, "along_the_path": {"before": {"eV_against_the_top_on_the_structures_mesh": -1.45, "parting_Ti1–O22_Å": 1.96, "bonded": "Ti to 4 Al and 1 Ti; O to 1 Al (×2); C to 1 Al"}, "top": {"eV_against_the_top_on_the_structures_mesh": 0.0, "parting_Ti1–O22_Å": 2.84, "bonded": "Ti to 4 Al and 2 Ti; O to 1 Al; C to 1 Al; O to 1 Al and 1 Ti"}, "after": {"eV_against_the_top_on_the_structures_mesh": -0.87, "parting_Ti1–O22_Å": 4.32, "bonded": "Ti to 4 Al and 1 Ti; O to 1 Al; C to 1 Al; O to 1 Al and 2 Ti"}}, "at_the_top": {"bonds_to_the_slab_Å": {"Ti1–Ti(s)": [2.54, 3.27], "Ti1–Al(s)": [2.64, 2.81, 2.81, 3.02], "O12–Al(s)": [1.93], "C17–Al(s)": [2.14], "O22–Al(s)": [1.95], "O22–Ti(s)": [2.21]}, "own_bonds_Å": {"C2–C6": 1.52, "C6–C8": 1.52, "Ti1–O12": 2.01, "C6–O12": 1.45, "C13–C17": 1.52, "C17–C18": 1.52, "C17–O22": 1.5}, "bader_charge_e": -1.57, "bader_charges_e": {"Ti1": 0.84, "C2": 0.01, "C6": 0.47, "C8": 0.03, "O12": -1.31, "C13": -0.01, "C17": -0.15, "C18": -0.0, "O22": -1.3}, "work_function_eV": {"clean": 4.29, "with_it": 3.44}, "d_band_centre_of_the_bonded_atoms_when_clean_eV": 1.13, "moment_of_the_cell_μB": 0.38, "largest_move_of_a_slab_atom_Å": 0.29, "wavenumbers_cm-1": "92i 50 59 70 111 131 146 153 161 198 201 218 227 237 239 273 280 299 355 387 410 445 483 514 524 686 813 864 891 902 911 921 966 1040 1086 1105 1126 1134 1151 1313 1314 1324 1342 1346 1361 1392 1412 1421 1427 1429 1437 1440 1451 2687 2873 2875 2897 2913 2938 2951 2976 2977 2986 3003 3008 3013", "structure_Å": "Ti1 0.00 0.00 1.14; C2 1.67 -0.24 3.96; H3 2.31 -0.20 4.85; H4 0.62 -0.36 4.30; H5 1.77 0.72 3.43; C6 2.07 -1.40 3.06; H7 3.10 -1.23 2.70; C8 1.98 -2.75 3.75; H9 2.28 -3.55 3.05; H10 2.64 -2.79 4.62; H11 0.95 -2.95 4.08; O12 1.21 -1.42 1.89; C13 -1.16 2.35 2.73; H14 -0.31 2.13 3.40; H15 -1.51 1.40 2.25; H16 -2.02 2.67 3.34; C17 -0.78 3.40 1.70; C18 -0.33 4.64 2.47; H19 -0.03 5.45 1.80; H20 0.52 4.39 3.14; H21 -1.16 5.01 3.09; O22 0.37 2.81 0.95; Ti(s) -0.17 2.34 -1.14; Ti(s) -0.09 -0.38 -1.37; Al(s) 1.87 -1.83 0.13; Al(s) -2.16 -1.78 0.02; Al(s) 2.15 0.92 -0.09; Al(s) -2.37 0.89 -0.09; Al(s) -2.27 3.78 0.22; Al(s) 1.89 3.72 0.13"}}, "doubts": ["Some of these results are doubtful; see the notes after them."], "notes_on_the_results": {"doubts": ["Ti(CH3CH(CH3)O)(CH3C(CH3)O)* has a moment, but r²SCAN+rVV10 would make the whole slab a magnet. So that method ran without spin, and its energy includes rev-vdW-DF2's change with spin, of -0.00 eV.", "Ti(CH3CH(CH3)O)(CH3C(CH3)O)* has a moment in RPBE that differs from rev-vdW-DF2's by over 2 μB, so that energy may include the slab's own magnetism.", "Ti(CH3CH(CH3)O)* has a moment, but r²SCAN+rVV10 would make the whole slab a magnet. So that method ran without spin, and its energy includes rev-vdW-DF2's change with spin, of -0.02 eV.", "The top has a moment, but r²SCAN+rVV10 would make the whole slab a magnet. So that method ran without spin, and its energy includes rev-vdW-DF2's change with spin, of -0.01 eV."]}, "run_times": ["a search for a fragment's poses with the learned potential PET-MAD (106 atoms): 1,013 s on 16 vCPUs (AMD EPYC).", "a search for a step's saddles with the learned potential PET-MAD (106 atoms): 2,193 s on 16 vCPUs (AMD EPYC).", "rev-vdW-DF2 search for a saddle and its ends in our DFT code, with the learned potential PET-MAD choosing the steps (106 atoms): 3,242 s on 16 vCPUs (AMD EPYC).", "rev-vdW-DF2 relaxation of a slab in our DFT code (84 atoms): 24 s on 16 vCPUs (AMD EPYC).", "rev-vdW-DF2 single point on a slab in our DFT code, with a search for lower electronic states, 3 runs (84 to 106 atoms): 22 to 315 s each on 16 vCPUs (AMD EPYC).", "r²SCAN+rVV10 single point on a slab in our DFT code, with a search for lower electronic states, 2 runs (84 to 106 atoms): 122 to 180 s each on 16 vCPUs (AMD EPYC).", "optB88-vdW single point on a slab in our DFT code, with a search for lower electronic states (84 atoms): 37 s on 16 vCPUs (AMD EPYC).", "RPBE single point on a slab in our DFT code, with a search for lower electronic states (84 atoms): 27 s on 16 vCPUs (AMD EPYC).", "searches for saddles and their ends with a learned potential, and not DFT (106 atoms): 44 s on one shared H100.", "rev-vdW-DF2 single point on a slab in our DFT code, with a search for lower electronic states (106 atoms): 379 s on 32 vCPUs (AMD EPYC).", "optB88-vdW single point on a slab in our DFT code, with a search for lower electronic states (106 atoms): 158 s on 32 vCPUs (AMD EPYC).", "RPBE single point on a slab in our DFT code, with a search for lower electronic states (106 atoms): 581 s on 32 vCPUs (AMD EPYC).", "rev-vdW-DF2 force constants of an adsorbate by finite differences in our DFT code, 4 runs (106 atoms): 751 to 1,404 s each on 16 vCPUs (AMD EPYC)."]}